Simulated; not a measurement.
{"formula": "PdAu4Zn", "space_group": "C2/m", "property": "electric field gradients and quadrupole couplings", "method": {"name": "r²SCAN", "program": "our DFT code", "known_error": "These runs use's own PAW data, which differ from the ground state's."}, "notes": ["The gradients are for atoms at rest. Vzz is the tensor's principal value of largest size. A coupling is the size of eQVzz/h, for the isotope's tabulated quadrupole moment Q (Stone, IAEA, INDC(NDS)-0833, 2021). A site's number counts its element's sites in the structure's order.", "Spin–orbit coupling is left out, which can move the gradients at and beside Au. In our tests it moved some heavy elements' by next to nothing, and Bi's in Bi₂Se₃ by over half."], "caution": "Some of these results are doubtful; see the notes after them.", "structure": {"cell": {"a": 4.87, "b": 8.864, "c": 4.807, "beta": 107.65}, "sites": [["Pd", "2a", 0, 0, 0], ["Au", "4g", 0, 0.3382, 0], ["Au", "4h", 0, 0.1626, 0.5], ["Zn", "2d", 0, 0.5, 0.5]], "relaxed_in": "r²SCAN", "starting_structure": "a calculated one from the Alexandria database"}, "values": {"sites": {"Pd": {"Vzz_1e21_V_per_m2": 3.55, "asymmetry": 0.53, "isotope": "105Pd", "quadrupole_coupling_size_MHz": 56.6, "highest_NQR_line_MHz": 16.2}, "Au1": {"Vzz_1e21_V_per_m2": 7.87, "asymmetry": 0.26, "Vzz_axis": "at 31° to its shortest bond (to Zn)", "isotope": "197Au", "quadrupole_coupling_size_MHz": 104, "highest_NQR_line_MHz": 52.6}, "Au2": {"Vzz_1e21_V_per_m2": -8.19, "asymmetry": 0.33, "Vzz_axis": "at 37° to its shortest bond (to Pd)", "isotope": "197Au", "quadrupole_coupling_size_MHz": 108, "highest_NQR_line_MHz": 55.1}, "Zn": {"Vzz_1e21_V_per_m2": 1.32, "asymmetry": 0.64, "isotope": "67Zn", "quadrupole_coupling_size_MHz": 3.89, "highest_NQR_line_MHz": 1.09}}}, "ground_state": {"method": "r²SCAN", "program": "our DFT code", "energy_above_hull_meV_per_atom": 53, "magnetic_order": "none"}, "notes_on_the_results": {"notes": ["By Löwdin's projections in our DFT code, Au1's d orbitals hold 9.77 electrons, and dxy + dx²−y² − (dxz + dyz)/2 − dz² is 0.00, with z along the axis of Vzz; Au2's d orbitals hold 9.77 electrons, and dxy + dx²−y² − (dxz + dyz)/2 − dz² is +0.01, with z along the axis of Vzz. These counts move charge from anions to cations, so they compare only between sites with like neighbours, and to about 0.03 electron. A positive imbalance makes Vzz more positive, but uneven p orbitals, which aren't counted, often outweigh it.", "The gradient at Pd is what is left of large parts that cancel. In our repeats of gradients over 0.3 × 10²¹ V/m² that passed our other checks, our DFT code's and VASP's sizes differed by over a quarter at 3 of 36 sites of Pd.", "The gradient at Au1 and Au2 is less sure than the known error says. Those of linear gold(I) were 11 to 38% too small, and those of square-planar gold(III) up to 1.9 mm/s off, most of all where the measured one is near zero.", "At Pd and Zn, a coarser mesh of k-points may change the gradient by up to a quarter, or by 0.04 × 10²¹ V/m² where it is small."]}, "run_times": {"this_property": ["Our DFT code, r²SCAN single point with electric field gradients (6 atoms, 4,500 k-points): 71 s on 16 vCPUs (Intel Xeon).", "Our DFT code, r²SCAN single point with electric field gradients on a coarser k-mesh as a check (6 atoms, 13×13×13 k-mesh): 48 s on 4 vCPUs (Intel Xeon).", "Our DFT code, r²SCAN single point (6 atoms, 10×10×10 k-mesh): 38 s on 4 vCPUs (Intel Xeon).", "Together these used 25 vCPU-minutes."]}}